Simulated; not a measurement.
{"formula": "Lu5Ni19B6", "space_group": "P6/mmm", "property": "electric field gradients and quadrupole couplings", "method": {"name": "r²SCAN", "program": "our DFT code", "known_error": "In our tests on 74 crystals, 83 quadrupole couplings of various elements lay typically 10% from the measured ones, and within 25% four times in five, though small ones can be far off."}, "notes": ["The gradients are for atoms at rest. Vzz is the tensor's principal value of largest size. A coupling is the size of eQVzz/h, for the isotope's tabulated quadrupole moment Q (Stone, IAEA, INDC(NDS)-0833, 2021). A site's number counts its element's sites in the structure's order.", "Spin–orbit coupling is left out, which can move the gradients at and beside Lu. In our tests it moved some heavy elements' by next to nothing, and Bi's in Bi₂Se₃ by over half.", "The gradient at Ni1, Ni2, Ni3 and Ni4 is less sure than the known error says. In our repeats of gradients over 0.3 × 10²¹ V/m² that passed our other checks, our DFT code's and VASP's sizes differed by over a quarter at 17 of 48 sites of Ni and 12 of 44 of Ir, against 4% of all others."], "values": {"sites": {"Lu1": {"Vzz_1e21_V_per_m2": 13.8, "asymmetry": 0.0, "isotope": "175Lu", "quadrupole_coupling_size_MHz": 1168, "highest_NQR_line_MHz": 250}, "Lu2": {"Vzz_1e21_V_per_m2": 16.6, "asymmetry": 0.0, "isotope": "175Lu", "quadrupole_coupling_size_MHz": 1404, "highest_NQR_line_MHz": 301}, "Lu3": {"Vzz_1e21_V_per_m2": 12.8, "asymmetry": 0.0, "isotope": "175Lu", "quadrupole_coupling_size_MHz": 1076, "highest_NQR_line_MHz": 231}, "Ni1": {"Vzz_1e21_V_per_m2": 1.17, "asymmetry": 0.25, "isotope": "61Ni", "quadrupole_coupling_size_MHz": 4.58, "highest_NQR_line_MHz": 2.32}, "Ni2": {"Vzz_1e21_V_per_m2": -0.05, "asymmetry": 0.0, "isotope": "61Ni", "quadrupole_coupling_size_MHz": 0.183, "highest_NQR_line_MHz": 0.092}, "Ni3": {"Vzz_1e21_V_per_m2": -3.85, "asymmetry": 0.27, "isotope": "61Ni", "quadrupole_coupling_size_MHz": 15.1, "highest_NQR_line_MHz": 7.64}, "Ni4": {"Vzz_1e21_V_per_m2": -4.07, "asymmetry": 0.03, "isotope": "61Ni", "quadrupole_coupling_size_MHz": 16.0, "highest_NQR_line_MHz": 7.98}, "B1": {"Vzz_1e21_V_per_m2": -0.67, "asymmetry": 0.0, "Vzz_axis": "along c", "isotope": "11B", "quadrupole_coupling_size_MHz": 0.654, "highest_NQR_line_MHz": 0.327}, "B2": {"Vzz_1e21_V_per_m2": -0.67, "asymmetry": 0.0, "Vzz_axis": "along c", "isotope": "11B", "quadrupole_coupling_size_MHz": 0.658, "highest_NQR_line_MHz": 0.329}}}, "structure": {"cell": {"a": 4.882, "c": 16.846}, "sites": [["Lu", "1a", 0, 0, 0], ["Lu", "2e", 0, 0, 0.2016], ["Lu", "2e", 0, 0, 0.4036], ["Ni", "3g", 0.5, 0, 0.5], ["Ni", "4h", "1/3", "2/3", 0.2044], ["Ni", "6i", 0.5, 0, 0.0855], ["Ni", "6i", 0.5, 0, 0.3224], ["B", "2c", "1/3", "2/3", 0], ["B", "4h", "1/3", "2/3", 0.4088]], "relaxed_in": "r²SCAN", "starting_structure": "a measured one from the Crystallography Open Database"}, "ground_state": {"method": "r²SCAN", "program": "our DFT code", "energy_above_hull_meV_per_atom": 6, "magnetic_order": "none"}, "notes_on_the_results": {"notes": ["By Löwdin's projections, B1's p orbital along the axis of Vzz holds 1.02 electrons, and the two across it 0.90 each on average; B2's p orbital along the axis of Vzz holds 1.00 electrons, and the two across it 0.90 each on average. These counts move charge from anions to cations, so they compare only between sites with like neighbours, and to about 0.03 electron. In our tests an imbalance of under 0.2 electron followed the gradient poorly.", "At Lu1, Lu2, Lu3, Ni1, Ni2, Ni3 and Ni4, a coarser mesh of k-points may change the gradient by up to a quarter, or by 0.04 × 10²¹ V/m² where it is small."]}, "run_times": {"this_property": ["Our DFT code, r²SCAN single point with electric field gradients, 2 runs (30 atoms): 44 s (243 k-points) and 56 s (363 k-points) on 16 vCPUs (Intel Xeon).", "Our DFT code, r²SCAN single point (30 atoms, 300 k-points): 36 s on 16 vCPUs (AMD EPYC).", "Together these used 36 vCPU-minutes."]}}